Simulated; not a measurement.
{"formula": "Ba2YTaO6", "space_group": "I4/m", "property": "dielectric response", "method": {"name": "r²SCAN perturbation theory, at 0 K", "program": "dft", "known_error": "In our tests against measurements, in r²SCAN, electronic permittivities under 5, in transition metals' compounds, were typically 10% off (4 crystals), and static ones from 20 to 40 were 16% off (20, mostly measured at room temperature)."}, "notes": ["The indices and the reflectance, at normal incidence, hold well below the gap and above the vibrations, and the polarisability is by Clausius and Mossotti's relation. A single permittivity is a mean over directions, and the single index and the reflectance follow from the mean electronic permittivity. The principal indices are listed lowest first, and the birefringence is their spread.", "Tensors have x along a and y in the plane of a and b, and a Born tensor is that of the atom at its site's listed position, with a row for each direction of the field. An element's sites are numbered in the structure's order.", "The listed frequencies are harmonic, at Γ and transverse, with each degenerate set given once. Stability away from Γ wasn't calculated.", "The values leave out spin–orbit coupling.", "The remaining notes are on the crystal's structure and ground state.", "In a wide-gap oxide of Ti, V, Nb, Ta, Mo or W, the gap in r²SCAN is typically 0 to 15% below the measured edge of absorption, by our tests."], "caution": "Some of these results are doubtful; see the notes after them.", "values": {"static_permittivity": 35.5, "electronic_permittivity": 4.26, "ionic_permittivity": 31.2, "refractive_index": 2.06, "principal_refractive_indices": [2.061, 2.061, 2.071], "birefringence": 0.01, "reflectance_below_the_gap": 0.121, "electronic_polarisability_Å3_per_formula_unit": 18.8, "static_permittivity_tensor": [[36.3, 0, 0], [0, 36.3, 0], [0, 0, 33.9]], "electronic_permittivity_tensor": [[4.25, 0, 0], [0, 4.25, 0], [0, 0, 4.29]], "born_charges_e": [{"site": "Ba", "mean": 2.72, "tensor": [[2.68, -0.02, 0], [0.02, 2.68, 0], [0, 0, 2.78]]}, {"site": "Y", "mean": 4.61, "tensor": [[4.61, 0.14, 0], [-0.14, 4.61, 0], [0, 0, 4.63]]}, {"site": "Ta", "mean": 6.62, "tensor": [[6.62, -0.01, 0], [0.01, 6.62, 0], [0, 0, 6.61]]}, {"site": "O1", "mean": -2.77, "tensor": [[-1.93, -0.01, 0], [0.01, -1.93, 0], [0, 0, -4.45]]}, {"site": "O2", "mean": -2.78, "tensor": [[-3.33, -1.25, 0], [-1.22, -3.03, 0], [0, 0, -1.98]]}], "infrared_active_frequencies_cm-1": [102, 110, 198, 209, 211, 261, 263, 525, 528], "permittivity_that_each_adds": [10.4, 4.18, 4.05, 4.66, 4.58, 0.49, 1.21, 1.12, 0.55], "other_optical_frequencies_cm-1": [22, 101, 104, 111, 214, 382, 385, 569, 570, 815], "highest_polar_longitudinal_frequency_cm-1": 691}, "measured": ["Measured on Ba2YTaO6 (Fm-3m): static permittivity 37.3 (ceramic, microwave frequency).", "Measured on Ba(Y0.5Ta0.5)O3 (alloy, Fm-3m): static permittivity 33 (ceramic, at microwave frequency)."], "structure": {"cell": {"a": 5.965, "c": 8.48}, "sites": [["Ba", "4d", 0, 0.5, 0.25], ["Y", "2a", 0, 0, 0], ["Ta", "2b", 0, 0, 0.5], ["O", "4e", 0, 0, 0.2645], ["O", "8h", 0.2394, 0.29, 0]], "relaxed_in": "r²SCAN", "starting_structure": "a calculated one from the Materials Project"}, "ground_state": {"method": "r²SCAN", "program": "dft", "energy_above_hull_meV_per_atom": 0, "magnetic_order": "none"}, "notes_on_the_results": {"notes": ["Of the 31.2 that the ions add to the mean permittivity, 10.4 comes from the vibration at 102 cm⁻¹ (kinetic energy 54% Ba, 25% O and 17% Ta), 4.66 from that at 209 cm⁻¹ (50% O and 44% Y) and 4.58 from that at 211 cm⁻¹ (72% O and 21% Y). The polar vibrations' mean frequency, weighted by what each adds and taken over inverse squares, is 136 cm⁻¹.", "The lowest optical vibration's kinetic energy is 98% O, and the highest one's 100% O.", "The lowest vibration at Γ, at 22 cm⁻¹, is too near zero to tell whether the crystal would distort.", "The structure's symmetry forbids piezoelectricity."]}, "run_times": {"this_property": ["r²SCAN DFPT Γ-point phonons, permittivity and Born charges with their ground state (10 atoms, 4×4×4 k-mesh, further k-points of its own for the field's response): 20 s on 16 vCPUs (AMD EPYC)."]}}